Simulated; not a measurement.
{"series": "Permittivity and gap: perovskite KMO₃, as a (001) film at −1% biaxial strain", "what_changes": "M", "about": "These values are gathered from the members' own records, and the series may have further members that aren't given here. A pair of members is compared in the methods that have both. The methods disagree on it if two put it in opposite orders, each by more than any stated margin, and it's otherwise too close to tell if one is within that margin. Signs are counted likewise. A percentage is null where the mean size is within the margin. Agreement between methods doesn't show that they're right.", "quantities": [{"quantity": "1000 over the static permittivity normal to the film", "methods_and_checks": [{"for": ["Nb"], "about": "DFT in VASP at 0 K, in small ordered cells, from structures that the learned potential PET-MAD proposed. Each functional has its own relaxations. A ferroelectric cell's permittivity is that of one frozen domain. So a dopant or strain that makes it more polar can lower it here, and yet raise it at room temperature, by bringing the Curie point nearer. No such permittivity has a check against measurements. Of the checks against measurements that bear on such cells, r²SCAN+rVV10 passed 2 and missed 3, as the members' records say."}, {"for": ["Ta"], "about": "DFT in VASP at 0 K, in small ordered cells, from structures that the learned potential PET-MAD proposed. Each functional has its own relaxations. A ferroelectric cell's permittivity is that of one frozen domain. So a dopant or strain that makes it more polar can lower it here, and yet raise it at room temperature, by bringing the Curie point nearer. No such permittivity has a check against measurements. Of the checks against measurements that bear on such cells, r²SCAN+rVV10 passed 2 and missed 3, as the members' records say. "}]}, {"quantity": "1000 over the mean static permittivity", "methods_and_checks": [{"for": ["Nb"], "about": "DFT in VASP at 0 K, in small ordered cells, from structures that the learned potential PET-MAD proposed. Each functional has its own relaxations. A ferroelectric cell's permittivity is that of one frozen domain. So a dopant or strain that makes it more polar can lower it here, and yet raise it at room temperature, by bringing the Curie point nearer. No such permittivity has a check against measurements. Of the checks against measurements that bear on such cells, r²SCAN+rVV10 passed 2 and missed 3, as the members' records say."}, {"for": ["Ta"], "about": "DFT in VASP at 0 K, in small ordered cells, from structures that the learned potential PET-MAD proposed. Each functional has its own relaxations. A ferroelectric cell's permittivity is that of one frozen domain. So a dopant or strain that makes it more polar can lower it here, and yet raise it at room temperature, by bringing the Curie point nearer. No such permittivity has a check against measurements. Of the checks against measurements that bear on such cells, r²SCAN+rVV10 passed 2 and missed 3, as the members' records say. "}]}, {"quantity": "the permittivity between fields of ±1 MV/cm normal to the film", "methods_and_checks": ["DFT in VASP at 0 K, in small ordered cells, from structures that the learned potential PET-MAD proposed. Each functional has its own relaxations. Of the checks against measurements that bear on such cells, r²SCAN+rVV10 passed none and missed 1, as the members' records say."]}, {"quantity": "the gap, in eV", "methods_and_checks": ["DFT in VASP at 0 K, in small ordered cells, from structures that the learned potential PET-MAD proposed. Each functional has its own relaxations, but for the hybrids and any G₀W₀, which are on the r²SCAN+rVV10 structures. Of the checks against measurements that bear on such cells, HSE06 passed 1 and missed none, as the members' records say."], "agreement": {"margin": 0.02, "all methods": {"on_each_pair's_order": {"agree": 1, "disagree": 0}}, "PBEsol against r²SCAN+rVV10": {"on_each_pair's_order": {"agree": 1, "disagree": 0}, "mean_difference": -0.48, "mean_absolute_difference_as_percent_of_the_mean_size": 19.4}, "LDA against r²SCAN+rVV10": {"on_each_pair's_order": {"agree": 1, "disagree": 0}, "mean_difference": -0.605, "mean_absolute_difference_as_percent_of_the_mean_size": 24.5}, "HSE06 against r²SCAN+rVV10": {"on_each_pair's_order": {"agree": 1, "disagree": 0}, "mean_difference": 0.95, "mean_absolute_difference_as_percent_of_the_mean_size": 38.5}, "dielectric-dependent hybrid against r²SCAN+rVV10": {"on_each_pair's_order": {"agree": 1, "disagree": 0}, "mean_difference": 1.14, "mean_absolute_difference_as_percent_of_the_mean_size": 46.0}}}]}